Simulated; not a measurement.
{"formula": "CdC5ONH5Cl2", "space_group": "C2/c", "property": "electric field gradients and quadrupole couplings", "method": {"name": "r²SCAN+rVV10", "program": "dft", "known_error": "In our tests on 74 crystals, 83 quadrupole couplings of various elements lay typically 10% from the measured ones, and within 25% four times in five, though small ones can be far off."}, "notes": ["The gradients are for atoms at rest. Vzz is the tensor's principal value of largest size. A coupling is the size of eQVzz/h, for the isotope's tabulated quadrupole moment Q (Stone, IAEA, INDC(NDS)-0833, 2021). A site's number counts its element's sites in the structure's order.", "Our tests had no ²H, and no ¹⁴N in a molecule. Where water or a CH₃, NH₃ or NH₄ group turns, a measured coupling is an average, and can be far smaller.", "The remaining notes are on the crystal's structure and ground state.", "The gap in r²SCAN+rVV10 is typically 20 to 30% too narrow, by our tests."], "caution": "Some of these results are doubtful; see the notes after them.", "values": {"sites": {"N": {"Vzz_1e21_V_per_m2": -3.85, "asymmetry": 0.32, "isotope": "14N", "quadrupole_coupling_size_MHz": 1.9, "highest_NQR_line_MHz": 1.58}, "H1": {"Vzz_1e21_V_per_m2": 3.31, "asymmetry": 0.16, "isotope": "2H", "quadrupole_coupling_size_MHz": 0.229, "highest_NQR_line_MHz": 0.181}, "H2": {"Vzz_1e21_V_per_m2": 2.82, "asymmetry": 0.08, "isotope": "2H", "quadrupole_coupling_size_MHz": 0.195, "highest_NQR_line_MHz": 0.15}, "H3": {"Vzz_1e21_V_per_m2": 2.74, "asymmetry": 0.09, "isotope": "2H", "quadrupole_coupling_size_MHz": 0.189, "highest_NQR_line_MHz": 0.146}, "Cd": {"Vzz_1e21_V_per_m2": -3.78, "asymmetry": 0.85}, "C1": {"Vzz_1e21_V_per_m2": 3.59, "asymmetry": 0.88}, "C2": {"Vzz_1e21_V_per_m2": 1.91, "asymmetry": 0.22}, "C3": {"Vzz_1e21_V_per_m2": -3.52, "asymmetry": 0.69}, "O": {"Vzz_1e21_V_per_m2": 12.0, "asymmetry": 0.64, "isotope": "17O", "quadrupole_coupling_size_MHz": 7.4, "highest_NQR_line_MHz": 2.08}, "Cl": {"Vzz_1e21_V_per_m2": -6.4, "asymmetry": 0.08, "Vzz_axis": "at 79° to the line to its nearest atom, an H", "isotope": "35Cl", "quadrupole_coupling_size_MHz": 12.6, "highest_NQR_line_MHz": 6.33}}}, "structure": {"cell": {"a": 9.147, "b": 15.418, "c": 6.68, "beta": 127.26}, "sites": [["N", "4e", 0, 0.3679, 0.25], ["H", "4e", 0, 0.4339, 0.25], ["H", "8f", 0.0885, 0.2031, 0.6323], ["H", "8f", 0.0882, 0.3651, 0.6174], ["Cd", "4a", 0, 0, 0], ["C", "4e", 0, 0.1887, 0.25], ["C", "8f", 0.0478, 0.2367, 0.4633], ["C", "8f", 0.0486, 0.3252, 0.4585], ["O", "4e", 0, 0.105, 0.25], ["Cl", "8f", 0.2453, 0.0612, 0.9562]], "relaxed_in": "r²SCAN+rVV10", "starting_structure": "a measured one from the Crystallography Open Database"}, "ground_state": {"method": "r²SCAN+rVV10", "program": "dft", "energy_above_hull_meV_per_atom": 171, "magnetic_order": "none"}, "notes_on_the_results": {"notes": ["Among the atoms of Cl, Vzz lies along 2 different directions.", "By Löwdin's projections, Cl's p orbital along the axis of Vzz holds 1.96 electrons, and the two across it 1.87 each on average. These counts move charge from anions to cations, so they compare only between sites with like neighbours, and to about 0.03 electron. In our tests an imbalance of under 0.2 electron followed the gradient poorly.", "Where the asymmetry is near 1, Vzz's sign and axis say little."]}, "run_times": {"this_property": ["r²SCAN+rVV10 single point with electric field gradients (30 atoms, 120 k-points): 15 s on 16 vCPUs (AMD EPYC).", "r²SCAN+rVV10 single point (30 atoms, 120 k-points): 17 s on 16 vCPUs (AMD EPYC).", "Together these used 8.5 vCPU-minutes."]}}